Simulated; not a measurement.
{"formula": "Rb3Sc2CrTe6", "space_group": "C2/m", "property": "electric field gradients and quadrupole couplings", "method": {"name": "r²SCAN+rVV10", "program": "dft", "known_error": "In our tests on 74 crystals, none a known magnet or with a U, 83 quadrupole couplings lay typically 10% from the measured ones, but small ones can be far off, and in four salts with nearly degenerate d orbitals Fe's Mössbauer splittings were mostly 1.6 to 3 times too large."}, "notes": ["The gradients are for atoms at rest. Vzz is the tensor's principal value of largest size. A coupling is the size of eQVzz/h, for the isotope's tabulated quadrupole moment Q (Stone, IAEA, INDC(NDS)-0833, 2021). A site's number counts its element's sites in the structure's order.", "Spin–orbit coupling is left out, which can move the gradients at and beside Te. In our tests it moved some heavy elements' by next to nothing, and Bi's in Bi₂Se₃ by over half.", "The gradients are those of the magnetic state, whose order, uneven filling of the orbitals or slight distortion can give a site a gradient or an asymmetry that the structure's symmetry forbids. Where it makes a site's atoms differ, the largest is given. An NQR line leaves out the hyperfine field of that order, which would split it.", "The remaining notes are on the crystal's structure and ground state.", "Without a U, the gap in r²SCAN+rVV10 of a compound with moments on an open d shell can be several times too narrow.", "With spin–orbit coupling a gap in r²SCAN+rVV10 is usually too narrow, so it needn't be nearer the real one than the gap without.", "r²SCAN+rVV10 can choose the wrong magnetic order, or give one to a crystal that really has none."], "caution": "Some of these results are doubtful; see the notes after them.", "values": {"sites": {"Rb1": {"Vzz_1e21_V_per_m2": -5.38, "asymmetry": 0.04, "isotope": "87Rb", "quadrupole_coupling_size_MHz": 17.4, "highest_NQR_line_MHz": 8.69}, "Rb2": {"Vzz_1e21_V_per_m2": -5.18, "asymmetry": 0.02, "isotope": "87Rb", "quadrupole_coupling_size_MHz": 16.7, "highest_NQR_line_MHz": 8.36}, "Sc": {"Vzz_1e21_V_per_m2": 0.31, "asymmetry": 0.21, "Vzz_axis": "at 55° to its shortest bond (to Te)", "isotope": "45Sc", "quadrupole_coupling_size_MHz": 1.64, "highest_NQR_line_MHz": 0.351}, "Cr": {"Vzz_1e21_V_per_m2": -0.25, "asymmetry": 0.92, "isotope": "53Cr", "quadrupole_coupling_size_MHz": 0.899, "highest_NQR_line_MHz": 0.509}, "Te1": {"Vzz_1e21_V_per_m2": 13.5, "asymmetry": 0.19}, "Te2": {"Vzz_1e21_V_per_m2": 13.4, "asymmetry": 0.23}}}, "structure": {"cell": {"a": 7.356, "b": 12.743, "c": 8.709, "beta": 106.39}, "sites": [["Rb", "2a", 0, 0, 0], ["Rb", "4g", 0, 0.328, 0], ["Sc", "4h", 0, 0.166, 0.5], ["Cr", "2d", 0, 0.5, 0.5], ["Te", "4i", 0.2429, 0, 0.6881], ["Te", "8j", 0.2218, 0.34, 0.6857]], "relaxed_in": "r²SCAN+rVV10", "starting_structure": "a calculated one from the Alexandria database"}, "ground_state": {"method": "r²SCAN+rVV10", "program": "dft", "energy_above_hull_meV_per_atom": 18, "magnetic_order": "ferromagnetic", "kind_of_order_is_decided_in_this_method": false}, "notes_on_the_results": {"notes": ["Where the asymmetry is near 1, Vzz's sign and axis say little.", "The remaining notes are on the crystal's structure and ground state.", "The magnetic order is undecided, since the lowest states are too close to rank with confidence.", "The gap depends on the order: in r²SCAN+rVV10 and on the same k-points, another state, with opposed spins and no net moment, has a gap that is 0.07 eV wider."]}, "run_times": {"this_property": ["r²SCAN+rVV10 single point with electric field gradients (12 atoms, 100 k-points, spin-polarised): 45 s on 16 vCPUs (Intel Xeon)."]}}